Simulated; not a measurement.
{"formula": "Ag2GaAlSe4", "space_group": "I-4", "property": "band gap", "method": {"name": "HSE06, without phonons or spin–orbit coupling, but for the values that name the coupling", "program": "dft", "known_error": "In our tests on 80 compounds of Cu or Ag, HSE06 missed the measured gap by 0.35 eV on average, and was usually too narrow."}, "structure": {"cell": {"a": 5.984, "c": 10.888}, "sites": [["Ag", "2a", 0, 0, 0], ["Ag", "2c", 0, 0.5, 0.25], ["Ga", "2b", 0, 0, 0.5], ["Al", "2d", 0, 0.5, 0.75], ["Se", "8g", 0.2163, 0.251, 0.626]], "relaxed_in": "r²SCAN+rVV10", "starting_structure": "a calculated one from the Open Quantum Materials Database"}, "values": {"band_gap_eV": 1.88, "gap_type": "direct", "valence_top_at": "Γ", "conduction_bottom_at": "Γ", "least_direct_gap_eV": 1.88, "band_gap_with_spin_orbit_eV": 1.84}, "ground_state": {"method": "r²SCAN+rVV10", "program": "dft", "energy_above_hull_meV_per_atom": 1, "band_gap_eV": 1.3, "magnetic_order": "none"}, "notes_on_the_results": {"notes": ["The gap with spin–orbit coupling is HSE06's, less the 0.04 eV that the coupling takes from the gap in r²SCAN on this structure."]}, "run_times": {"this_property": ["HSE06 single point with band energies (8 atoms, 75 k-points, bands at 2 k-points): 49 s on 16 vCPUs (AMD EPYC).", "r²SCAN single point, 2 runs (8 atoms): 9 s (200 k-points) and 10 s (4×4×4 k-mesh) on 4 vCPUs.", "r²SCAN single point with band energies, 2 runs (8 atoms, 4×4×4 k-mesh): 7 s (bands at 3 k-points) and 13 s (bands at 62 k-points) on 4 vCPUs (AMD EPYC).", "r²SCAN+SOC single point with band energies (8 atoms, 4×4×4 k-mesh, with a search for the band edges): 2.0 min on 16 vCPUs (AMD EPYC).", "Together these used 47 vCPU-minutes.", "Of these, the runs added for a study of the band edges with spin–orbit coupling used 34 vCPU-minutes."]}}